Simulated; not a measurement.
{"formula": "CsMgScTe3", "space_group": "Cmcm", "property": "relaxed structure and formation energy", "method": {"name": "r²SCAN+rVV10", "program": "dft"}, "notes": ["A learned potential took the relaxation's first steps, and DFT finished it. No distortion of lower symmetry was looked for, except any that an order of spins or orbitals brings, so the crystal may be unstable against one.", "The values with spin–orbit coupling rest on a further run, with no atom moved. All the others leave it out.", "The hull is built from a list of measured and predicted phases of these elements, in the same method. Most of those were relaxed by a learned potential and then loosely by DFT, which in a few left the potential's cell as it was.", "In our tests the cohesive energies of 22 transition metals missed by 0.4 eV per atom on average, and a compound carries its elements' errors in proportion.", "A label such as Te1 counts that element's sites, in the structure's order.", "The formation energy is relative to bcc Cs, hcp Mg, hcp Sc (ferromagnetic in r²SCAN+rVV10, unlike the real metal; the moments lower that metal by about 40 meV per Sc atom) and trigonal Te.", "Our list of phases has no other structure of this formula, so none was compared.", "The gap in r²SCAN+rVV10 is typically 20 to 30% too narrow, by our tests.", "With spin–orbit coupling a gap in r²SCAN+rVV10 is usually too narrow, so it needn't be nearer the real one than the gap without."], "values": {"formation_energy_eV_per_atom": -1.341, "energy_above_hull_meV_per_atom": 18, "cohesive_energy_eV_per_atom": 3.73, "band_gap_eV": 1.44, "gap_is_direct": false, "least_direct_gap_eV": 1.57, "density_g_per_cm3": 4.63, "volume_Å3_per_atom": 34.94, "magnetic_order": "none", "formation_energy_with_spin_orbit_eV_per_atom": -1.333, "band_gap_with_spin_orbit_eV": 1.17, "least_direct_gap_with_spin_orbit_eV": 1.3, "dimensions_of_bonding": 3, "is_polar": false, "nearest_neighbours_Å": {"Mg–Te": 2.73, "Sc–Te": 2.99, "Cs–Te": 3.8}, "neighbours": {"Cs": "8 Te (2 at 3.80, 4 at 3.94 and 2 at 3.99 Å)", "Mg": "4 Te (2 at 2.73 and 2 at 2.75 Å) [MgTe₄ tetrahedron, angles 105 to 121°]", "Sc": "6 Te (4 at 2.99 and 2 at 3.04 Å) [ScTe₆ octahedron, angles 86 to 94°]", "Te1": "2 Mg at 2.75 Å (105° apart), 2 Sc at 3.04 Å and 2 Cs at 3.80 Å", "Te2": "1 Mg at 2.73 Å, 2 Sc at 2.99 Å and 3 Cs (2 at 3.94 and 1 at 3.99 Å)"}, "shortest_distances_of_other_pairs_Å": {"Mg–Sc": 3.65}, "lowest_mixture_of_other_formulas": [{"formula": "Cs2Mg3Te4", "space_group": "Ibam", "share_of_atoms": 0.5, "formation_energy_eV_per_atom": -1.228, "structure_is_from": "OQMD"}, {"formula": "CsSc3Te5", "space_group": "Pnma", "share_of_atoms": 0.5, "formation_energy_eV_per_atom": -1.49, "structure_is_by_analogy": true}], "energy_above_that_mixture_meV_per_atom": 18}, "structure": {"cell": {"a": 4.368, "b": 16.784, "c": 11.438}, "sites": [["Cs", "4c", 0, 0.2528, 0.25], ["Mg", "4c", 0, 0.5378, 0.25], ["Sc", "4a", 0, 0, 0], ["Te", "4c", 0, 0.9384, 0.25], ["Te", "8f", 0, 0.3821, 0.5425]], "relaxed_in": "r²SCAN+rVV10", "before_relaxation": {"source": "a calculated one from the Alexandria database", "space_group": "Cmcm", "cell": {"a": 4.415, "b": 17.308, "c": 11.497}, "sites": [["Cs", "4c", 0, 0.2506, 0.25], ["Mg", "4c", 0, 0.5339, 0.25], ["Sc", "4a", 0, 0, 0], ["Te", "4c", 0, 0.9367, 0.25], ["Te", "8f", 0, 0.386, 0.5432]]}}, "notes_on_the_results": {"notes": ["Through its 4 Te, Mg shares edges with 4 Sc, and corners with 2 Mg (Mg–Te–Mg 105°). Through its 6 Te, Sc shares edges with 4 Mg and 2 Sc, and corners with 2 Sc (Sc–Te–Sc 140°). That count leaves out Cs.", "No moments survive from a start with parallel spins.", "The band gap is indirect, from Γ to the zone-boundary point k = (0.5, 0.5, 0). The least direct gap lies at Γ. Here k is in the reciprocal axes of the conventional cell."], "on_the_method": {"known_error": "On compounds with a large volume per atom in our tests, it missed measured formation enthalpies by 0.06 eV per atom and volumes by 1.7% on average. Its competing phases and elements may have used any of our builds. Put on one zero, their energies agreed within 0.13 meV per atom in nine of ten, but about one magnetic run in fifty ended in another state."}}, "run_times": {"relaxation_and_ground_state": ["The learned potential PET-MAD, first guess at the structure, which DFT may not use (12 atoms): 9 s on 4 vCPUs (AMD EPYC).", "r²SCAN+rVV10 single point, 3 runs (12 atoms): from 16 s (20 k-points) to 29 s (24 k-points, spin-polarised) on 4 vCPUs (Intel Xeon), summing to 71 s.", "r²SCAN+rVV10 relaxation (12 atoms, 24 k-points, 7 steps): 53 s on 4 vCPUs (Intel Xeon).", "r²SCAN+rVV10 single point with band energies, 2 runs (12 atoms, 24 k-points): 8 s (bands at 26 k-points) and 16 s (bands at 49 k-points) on 16 vCPUs (Intel Xeon).", "r²SCAN+rVV10 single point with band energies (12 atoms, 24 k-points, bands at 17 k-points): 23 s on 4 vCPUs (Intel Xeon).", "r²SCAN+rVV10+SOC single point with band energies, 2 runs (12 atoms, 20 k-points): 11 s (bands at 9 k-points) and 14 s (with a search for the band edges over many further k-points) on 16 vCPUs (AMD EPYC).", "Together these used 23 vCPU-minutes."]}}